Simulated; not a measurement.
{"formula": "GaAl3N4", "space_group": "Pmn2_1", "property": "core-level shift in X-ray photoemission", "of": {"line": "N 1s", "reference": "TiN, in space group 225"}, "method": {"name": "r²SCAN without spin–orbit coupling, with a core electron taken out of one atom in a supercell of 64 atoms, and the valence electrons relaxed (ΔSCF). Our own script subtracts the reference crystal's result", "program": "VASP 6.6.1, with our DFT code and pydefect 0.10.1 for a charged supercell's images", "known_error": "In our tests on 31 lines of mostly covalent crystals with a gap and no oxygen or halogen, it missed the measured shifts by 0.3 eV on average, usually too high, and by about 0.9 in diamond, AlN and ZnS, while in ionic oxides most shifts were about 1 eV too high."}, "notes": ["The hole leaves the supercell charged. The screening part includes a correction of +0.53 eV for its periodic images, with the electrons' permittivity of 4.4 to 4.6 that our DFT code gives in r²SCAN.", "Counted from the valence band's top, as the known error's measurements of such crystals are too, a shift tells as much of that top as of the atom's charge. Counted from the Fermi level, as most spectra are, the line would lie higher by up to that top's real distance from the conduction band. The top is r²SCAN's, whose error differs between kinds of state, so a small shift between two crystals with unlike tops may be the functional's.", "The sites of N are numbered as the structure lists them, and a value without a site is the mean over its atoms.", "A positive shift is a higher binding energy than the reference's. The initial-state part is from the level's depth in the ground state, and the screening part is positive where the hole is screened less well than in the reference. Satellites, vibrations and surfaces are left out.", "The level's depth is from the crystal's own cell, and the screening part from two runs of the supercell with the same settings, with the hole and without. There the hole's atom is a species of its own, and the others may have softer PAW files.", "The reference was calculated at its measured structure.", "The remaining notes are on the crystal's structure and ground state.", "The gap in r²SCAN is typically 20 to 30% too narrow, by our tests."], "structure": {"cell": {"a": 6.248, "b": 5.41, "c": 5.039}, "sites": [["Ga", "2a", 0, 0.1661, 0], ["Al", "2a", 0, 0.8314, 0.4996], ["Al", "4b", 0.2499, 0.3339, 0.4995], ["N", "2a", 0, 0.1651, 0.3899], ["N", "2a", 0, 0.8248, 0.876], ["N", "4b", 0.2444, 0.6631, 0.3758]], "relaxed_in": "r²SCAN", "starting_structure": "a calculated one from the Alexandria database"}, "values": {"binding_energy_from_the_valence_band_top_eV": 394.97, "binding_energy_shift_eV": -2.2, "initial_state_part_eV": -3.63, "screening_part_eV": 1.42, "binding_energy_from_the_valence_band_top_by_site_eV": {"N1": 394.99, "N2": 394.97, "N3": 394.95}, "binding_energy_shift_by_site_eV": {"N1": -2.18, "N2": -2.2, "N3": -2.22}, "initial_state_part_by_site_eV": {"N1": -3.6, "N2": -3.62, "N3": -3.64}, "screening_part_by_site_eV": {"N1": 1.42, "N2": 1.42, "N3": 1.43}, "counted_from": "the valence band's top", "reference_counted_from": "the Fermi level"}, "ground_state": {"method": "r²SCAN", "program": "our DFT code", "energy_above_hull_meV_per_atom": 2, "magnetic_order": "none"}, "run_times": {"this_property": ["Our DFT code, r²SCAN DFPT permittivity and Born charges with their ground state (16 atoms, 54 k-points, further k-points of its own for the field's response): 11 s on 16 vCPUs (AMD EPYC).", "pydefect, image-charge correction: 2 s on 4 vCPUs (AMD EPYC).", "Its runs, timed or not, include those on its reference."]}}